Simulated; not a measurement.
{"formula": "Cs2TlF6", "space_group": "Fm-3m", "property": "magnetocrystalline anisotropy and orbital moments", "method": {"name": "r²SCAN with spin–orbit coupling, by second variation with a local stand-in for r²SCAN's exchange–correlation kernel in the spins' response", "program": "dft", "known_error": "On 20 ferromagnetic metals in our tests, given their measured structures and orders, it had the measured easy direction for 15 and the anisotropy constant within a factor of two for 10, but another order can reverse its sign."}, "notes": ["These values belong to the calculated collinear order, which may well not be the real one, and another order would have others.", "The finest k-mesh has 216 points, with 113 empty bands and a smearing of 0.1 eV.", "By its cubic symmetry the crystal has no anisotropy of second order.", "The remaining notes are on the crystal's structure and ground state.", "Without a U, r²SCAN can turn an insulating oxide or halide with moments into a metal.", "r²SCAN can give a metal moments that are too large, or that the real one lacks, and can choose the wrong order."], "caution": "The crystal's structure or ground state is in some doubt; see the notes after the results.", "values": {"anisotropy_constant_MJ_per_m3": null}, "structure": {"cell": {"a": 9.179}, "sites": [["Cs", "8c", 0.25, 0.25, 0.25], ["Tl", "4a", 0, 0, 0], ["F", "24e", 0.23, 0, 0]], "relaxed_in": "r²SCAN", "starting_structure": "a calculated one from the Alexandria database"}, "ground_state": {"method": "r²SCAN", "program": "dft", "energy_above_hull_meV_per_atom": 73, "magnetic_order": "ferromagnetic", "kind_of_order_is_decided_in_this_method": false}, "notes_on_the_results": {"notes": ["None of the figures below is given as a value, since it is an oxide or a halide that comes out as a metal, which is often false and then spoils the anisotropy.", "Spin–orbit coupling is added to the collinear state by second variation. In r²SCAN the spin moments within atomic spheres are Tl 0.11, F 0.15 μB. The net spin moment gives μ₀M = 0.06 T.", "Orbital moments within atomic spheres, in second variation, with the spins along a, and positive where parallel to the atom's spin: Tl 0.031; F −0.005 μB.", "The remaining notes are on the crystal's structure and ground state.", "The magnetic order is undecided, since the lowest states are too close to rank with confidence."]}, "run_times": {"this_property": ["r²SCAN single point with force-theorem magnetic anisotropy (9 atoms, 6×6×6 k-mesh, spin-polarised): 55 s on 4 vCPUs (Intel Xeon)."]}}